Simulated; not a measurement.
{"formula": "AgIn3P2Se2", "space_group": "P-4m2", "property": "point defect", "of": {"defect": "Gd on Ag's site"}, "method": {"name": "HSE06 supercell at one k-point, with the atoms held where r²SCAN+rVV10 left them after a search in PBEsol, and corrected for its size, with the 4f electrons of Gd held in the core, as many as Gd³⁺ has", "program": "VASP 6.6.1, with our DFT code for the band gap and the permittivities, and pydefect 0.10.1 for the correction", "known_error": "This sort of defect wasn't checked systematically, but donors' levels deeper than 0.1 eV were 0.3 eV from measured ones on average, and anion vacancies' 0.5 eV; any level at which the 4f shell of Gd gains or loses an electron is missing, and so is any charge that needs one."}, "notes": ["Only the nearest neighbours are listed, so longer bonds may be left out.", "A shallow level's depth isn't the hybrid's own, since the model takes its mass and permittivity from the study in r²SCAN.", "The remaining notes are on the crystal's structure and ground state.", "r²SCAN+rVV10 puts Cu's and Ag's filled d levels too high, so such a compound's gap is typically 0.6 to 1.1 eV too narrow, and can close."], "caution": "Some of these results are doubtful; see the notes after them.", "structure": {"cell": {"a": 4.175, "c": 12.172}, "sites": [["Ag", "1a", 0, 0, 0], ["In", "1d", 0, 0, 0.5], ["In", "2f", 0.5, 0.5, 0.2597], ["P", "2g", 0, 0.5, 0.3795], ["Se", "2g", 0, 0.5, 0.8686]], "relaxed_in": "r²SCAN+rVV10", "starting_structure": "a calculated one, made by putting other elements into a structure from the Materials Project or the Crystallography Open Database and relaxing it with the learned potential PET-OMat"}, "values": {"host_band_gap_eV": 0.94, "stable_charges": [2, 1, 0], "further_charges_may_be_stable": true, "transition_levels": [{"charges": "+2/+1", "above_valence_band_eV": 0.9, "below_conduction_band_eV": 0.04, "kind": "shallow donor"}, {"charges": "+1/0", "above_valence_band_eV": 0.93, "below_conduction_band_eV": 0.01, "kind": "shallow donor"}]}, "ground_state": {"method": "r²SCAN+rVV10", "program": "our DFT code", "energy_above_hull_meV_per_atom": 12, "magnetic_order": "none"}, "notes_on_the_results": {"notes": ["Charges from +2 to 0 were calculated, in a supercell of 64 atoms whose images lie 11.8 Å apart. There, at one mean-value k-point, away from Γ, VASP relaxed ten defect structures with PBEsol, and then, with r²SCAN+rVV10, the best at each charge that the defect held. A relaxation stops, often at its first step in the second functional, once it is predicted to gain under 4 meV more in the first or 8 meV in the second, and that gain is counted. One that runs out of steps may have up to 50 meV left. The size correction (after Kumagai and Oba) uses a static permittivity of 10.3 to 11.2 by axis, from our DFT code's perturbation theory with r²SCAN. That functional gives this crystal a direct gap of only 0.47 eV, so the permittivity is a rough one, from a coarse k-mesh that avoids the points of high symmetry.", "VASP then ran HSE06 on two of the defect's structures and on the perfect cell, with the atoms held. Those are the states that were stable in r²SCAN or might become so, and the hybrid hasn't tested any other charge. The valence-band top is the perfect cell's highest level, moved by r²SCAN's step from its k-point to the true top, and the gap of 0.9 eV is HSE06's by our DFT code.", "As the Fermi level rises through the gap, the defect's charge goes from +2 to +1, then 0. (+2/+1) is shallow: no deeper state of its electron was found, and a hydrogen-like model with a calculated band mass of 0.091 free-electron masses binds it by roughly 0.042 eV. (+1/0) is shallow: no deeper state of its electron was found, and a hydrogen-like model with a calculated band mass of 0.091 free-electron masses binds it by roughly 0.01 eV. No negative state was found to be stable in the gap.", "Counting from the valence-band top, the study from r²SCAN+rVV10's energies, in the same gap, has (+2/+1) shallow, about 0.042 eV from the conduction-band bottom by a hydrogen-like model; (+1/0) shallow, about 0.01 eV from the conduction-band bottom by a hydrogen-like model.", "At a charge of +2, it has 4 Se at 2.73 Å, where Ag had 4 Se at 2.63 Å.", "In HSE06 some of the charge is in a band at a charge of +1, so that state is left out.", "The 4f electrons of Gd are held in the core, so any band edge, level or trapping that they would bring is left out. No run was made at a negative charge, since the search stops where PBEsol shows no level of the defect's own for more electrons, so such a state isn't ruled out.", "These further numbers aren't settled. A state at a charge of +1 isn't counted, since some of the charge is in a band. If it is counted, then by HSE06's own states, at +2 and +1, (+2/+1) lies 0.48 eV inside the conduction band. The energy of so spread an electron depends on the cell. At its one k-point, the perfect crystal's lowest empty level lies 0.93 eV above the conduction-band bottom, and the electron gains up to 0.08 eV by exchange with itself."]}, "run_times": {"this_property": ["Our DFT code, r²SCAN single point, 2 runs (8 atoms): 8 s (50 k-points) and 14 s (243 k-points) on 4 vCPUs (AMD EPYC).", "Our DFT code, r²SCAN single point with band energies, 2 runs (8 atoms, 128 k-points): 12 s (bands at 3 k-points) and 20 s (bands at 78 k-points) on 4 vCPUs (AMD EPYC).", "Our DFT code, HSE06 single point, 2 runs (8 atoms, 147 k-points): 49 to 68 s each on 16 vCPUs (AMD EPYC).", "Our DFT code, r²SCAN single point with band energies (8 atoms, 147 k-points, bands at 4 k-points): 12 s on 4 vCPUs (AMD EPYC).", "Our DFT code, r²SCAN DFPT permittivity and Born charges with their ground state (8 atoms, 36 k-points): 3.8 min on 4 vCPUs (AMD EPYC).", "Our DFT code, r²SCAN DFPT Γ-point phonons with their ground state (8 atoms, 36 k-points): 12 min on 4 vCPUs (AMD EPYC).", "pydefect, finite-size charge corrections, 8 runs: 2 to 3 s each on 4 vCPUs (AMD EPYC), summing to 17 s.", "Its runs, timed or not, include those on the perfect crystal, and the semilocal search for the defect's structures."]}}